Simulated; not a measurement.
{"formula": "ZnNiMoO(PO4)2", "space_group": "Pnma", "property": "electric field gradients and quadrupole couplings", "method": {"name": "r²SCAN+U (U = 2.4 eV on Ni and 2.7 eV on Mo)", "program": "our DFT code", "known_error": "In our tests on 74 crystals, none a known magnet or with a U, 83 quadrupole couplings lay typically 10% from the measured ones, but small ones can be far off, and in four salts with nearly degenerate d orbitals Fe's Mössbauer splittings were mostly 1.6 to 3 times too large."}, "notes": ["The gradients are for atoms at rest. Vzz is the tensor's principal value of largest size. A coupling is the size of eQVzz/h, for the isotope's tabulated quadrupole moment Q (Stone, IAEA, INDC(NDS)-0833, 2021). A site's number counts its element's sites in the structure's order.", "The gradient at Ni is less sure than the known error says. In our repeats of gradients over 0.3 × 10²¹ V/m² that passed our other checks, our DFT code's and VASP's sizes differed by over a quarter at 17 of 48 sites of Ni and 12 of 44 of Ir, against 4% of all others.", "The gradients are those of the magnetic state, whose order, uneven filling of the orbitals or slight distortion can give a site a gradient or an asymmetry that the structure's symmetry forbids. Where it makes a site's atoms differ, the largest is given. An NQR line leaves out the hyperfine field of that order, which would split it.", "The remaining notes are on the crystal's structure and ground state.", "The gap in r²SCAN+U may be too narrow, but a U on Mo or W can also open a gap in a crystal that is really a metal.", "r²SCAN+U can choose the wrong magnetic order, or give one to a crystal that really has none."], "caution": "Some of these results are doubtful; see the notes after them.", "structure": {"cell": {"a": 14.207, "b": 6.383, "c": 7.432}, "sites": [["Zn", "4c", 0.1856, 0.25, 0.0445], ["Ni", "4a", 0, 0, 0], ["Mo", "4c", 0.1179, 0.25, 0.6366], ["P", "4c", 0.3113, 0.25, 0.6332], ["P", "4c", 0.4258, 0.25, 0.1509], ["O", "4c", 0.0059, 0.25, 0.4882], ["O", "4c", 0.0677, 0.25, 0.8753], ["O", "4c", 0.2368, 0.25, 0.4813], ["O", "4c", 0.2464, 0.25, 0.8018], ["O", "4c", 0.4714, 0.25, 0.3373], ["O", "8d", 0.1309, 0.545, 0.1261], ["O", "8d", 0.1393, 0.5645, 0.6238]], "relaxed_in": "r²SCAN+U (U = 2.4 eV on Ni and 2.7 eV on Mo)", "starting_structure": "a calculated one from the Materials Project"}, "values": {"sites": {"Zn": {"Vzz_1e21_V_per_m2": 2.16, "asymmetry": 0.19, "Vzz_axis": "towards a neighbouring O", "isotope": "67Zn", "quadrupole_coupling_size_MHz": 6.38, "highest_NQR_line_MHz": 1.9}, "Ni": {"Vzz_1e21_V_per_m2": 1.92, "asymmetry": 0.18, "isotope": "61Ni", "quadrupole_coupling_size_MHz": 7.53, "highest_NQR_line_MHz": 3.79}, "Mo": {"Vzz_1e21_V_per_m2": -18.6, "asymmetry": 0.43, "isotope": "95Mo", "quadrupole_coupling_size_MHz": 9.9, "highest_NQR_line_MHz": 2.87}, "P1": {"Vzz_1e21_V_per_m2": -1.64, "asymmetry": 0.97}, "P2": {"Vzz_1e21_V_per_m2": 1.86, "asymmetry": 0.04}, "O1": {"Vzz_1e21_V_per_m2": 10.5, "asymmetry": 0.37, "isotope": "17O", "quadrupole_coupling_size_MHz": 6.49, "highest_NQR_line_MHz": 1.9}, "O2": {"Vzz_1e21_V_per_m2": 3.12, "asymmetry": 0.45, "isotope": "17O", "quadrupole_coupling_size_MHz": 1.93, "highest_NQR_line_MHz": 0.559}, "O3": {"Vzz_1e21_V_per_m2": -9.42, "asymmetry": 0.6, "isotope": "17O", "quadrupole_coupling_size_MHz": 5.83, "highest_NQR_line_MHz": 1.65}, "O4": {"Vzz_1e21_V_per_m2": 9.79, "asymmetry": 0.88, "isotope": "17O", "quadrupole_coupling_size_MHz": 6.06, "highest_NQR_line_MHz": 1.64}, "O5": {"Vzz_1e21_V_per_m2": 8.44, "asymmetry": 0.93, "isotope": "17O", "quadrupole_coupling_size_MHz": 5.22, "highest_NQR_line_MHz": 1.4}, "O6": {"Vzz_1e21_V_per_m2": 9.72, "asymmetry": 0.68, "isotope": "17O", "quadrupole_coupling_size_MHz": 6.02, "highest_NQR_line_MHz": 1.68}, "O7": {"Vzz_1e21_V_per_m2": 8.26, "asymmetry": 0.64, "isotope": "17O", "quadrupole_coupling_size_MHz": 5.11, "highest_NQR_line_MHz": 1.44}}}, "ground_state": {"method": "r²SCAN+U", "program": "our DFT code", "energy_above_hull_meV_per_atom": 69, "magnetic_order": "ferrimagnetic"}, "notes_on_the_results": {"notes": ["Where the asymmetry is near 1, Vzz's sign and axis say little.", "The remaining notes are on the crystal's structure and ground state.", "The crystal's relaxation moved far from the starting structure.", "The electrons with a U may settle in several states, and this is the lowest that a search found in this cell."]}, "run_times": {"this_property": ["Our DFT code, r²SCAN+U single point with electric field gradients (56 atoms, 64 k-points, spin-polarised): 2.6 min on 16 vCPUs (Intel Xeon)."]}}